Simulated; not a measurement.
{"formula": "Pb2MnO4", "space_group": "P-42_1c", "property": "effective masses", "method": {"name": "r²SCAN+U without spin–orbit coupling or phonons, as the bare bands' conductivity masses, averaged over each edge's carriers at 300 K", "program": "The DFT code and BoltzTraP2 26.3.1"}, "notes": ["A carrier's mass is the harmonic mean over directions.", "The distance to the next band is the least at one k-point, among the states within 0.1 eV of the edge.", "The masses are averaged over magnetic domains.", "Spin–orbit coupling on its heavy atoms can change the masses markedly.", "The moments are held in their order, which a real crystal may have lost at 300 K. Another order, even of nearly the same energy, can halve or double a heavy mass.", "These masses can depend strongly on the U, and with the same U two codes differed by a quarter in one of our tests. Real carriers in such a crystal may hop as small polarons, which are left out.", "The remaining notes are on the crystal's structure and ground state.", "In our tests on oxides, the gap in r²SCAN with a U missed measured ones by 0.5 eV on average, and was about as often too wide as too narrow.", "r²SCAN+U can choose the wrong magnetic order, or give one to a crystal that really has none."], "caution": "Some of these results are doubtful; see the notes after them.", "values": {"electron_mass_mₑ": 3.9, "electron_masses_by_direction_mₑ": {"in the ab plane": 5.1, "along c": 2.7}, "electron_density_of_states_mass_mₑ": 3.8, "effective_density_of_conduction_states_at_300_K_per_cm3": 1.9e+20, "distance_to_the_next_conduction_band_of_its_spin_eV": 0.0, "hole_mass_mₑ": 6.5, "hole_masses_by_direction_mₑ": {"in the ab plane": 23, "along c": 2.7}, "hole_density_of_states_mass_mₑ": 4.0, "effective_density_of_valence_states_at_300_K_per_cm3": 2e+20, "distance_to_the_next_valence_band_of_its_spin_eV": 0.02}, "structure": {"cell": {"a": 12.909, "c": 5.135}, "sites": [["Pb", "8e", 0.0015, 0.3292, 0.2052], ["Pb", "8e", 0.0771, 0.124, 0.7551], ["Mn", "8e", 0.1969, 0.7735, 0.7629], ["O", "8e", 0.0614, 0.7746, 0.9006], ["O", "8e", 0.0862, 0.1889, 0.3444], ["O", "8e", 0.1443, 0.7228, 0.4357], ["O", "8e", 0.1733, 0.2579, 0.9227]], "relaxed_in": "r²SCAN+U (U = 1.7 eV on Mn)", "starting_structure": "a measured one from the Crystallography Open Database"}, "ground_state": {"method": "r²SCAN+U", "program": "dft", "energy_above_hull_meV_per_atom": 4, "magnetic_order": "antiferromagnetic"}, "notes_on_the_results": {"notes": ["The magnetic cell is twice as large as the crystal's primitive cell. That folds the bands, so the next band can be the same one, brought from another wavevector."], "on_the_method": {"known_error": "We have no test on magnets or on bands as narrow as its electrons' and holes', whose masses depend strongly on the functional and the U, and whose real carriers often hop as small polarons."}}, "run_times": {"this_property": ["r²SCAN+U single point with band energies, 9 runs (112 atoms, 20 k-points, spin-polarised): from 8.2 min (bands at 14 k-points) to 49 min (bands at 108 k-points) on 16 vCPUs (Intel Xeon), summing to 5.3 h.", "BoltzTraP2, band interpolation and Boltzmann transport (112 atoms, 36 bands, 147 irreducible k-points): 5 s on 4 vCPUs (Intel Xeon).", "Together these used 85 vCPU-hours."]}}